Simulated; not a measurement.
{"formula": "Ca2ScNbO6", "space_group": "P2_1/c", "property": "lattice thermal conductivity", "of": {"temperature_K": 300}, "method": {"name": "the phonons' Boltzmann equation with three-phonon, four-phonon and isotope scattering, and wave-like tunnelling between branches, on forces from r²SCAN", "program": "The DFT code, phono3py 4.13 and FourPhonon 1.3, with our own scripts for the force constants", "known_error": "In our test of r²SCAN near 300 K on 44 crystals that are bonded in three dimensions, it lay typically 13% above single crystals' measured values and 50% above polycrystals', and one in ten was off by a factor of 2."}, "notes": ["The crystal is taken as perfectly ordered, and any mixing of its elements on one kind of site, as in a solid solution, would usually lower the conductivity, and greatly if their masses differ widely.", "The conductivity is a mean over directions, for the perfect lattice as it is at 0 K, whether or not that survives to this temperature.", "The force constants were fitted to the forces in 70 randomly displaced supercells, with Born charges found by perturbation theory with r²SCAN.", "The strongest bonds set the cubic forces' share, which says little of a loosely held atom.", "The carriers' medians are weighted by the heat that each mode carries, and that of the free path needn't be the product of the other two. These medians follow whichever modes still carry the heat, so more scattering can raise them.", "Branches are counted from the lowest at each wavevector.", "The phonons' mesh has 315 wavevectors, and a listed mode's share of the heat is that of all its equivalent wavevectors together. The modes nearest Γ also stand for the longer waves that the mesh misses, so their shares, and those of the lowest frequencies, depend on the mesh.", "Tunnelling between branches is in the conductivity, and is left out of the shares of the heat and of the medians.", "An element's sites are numbered in the order in which the structure lists them.", "Wavevectors q are in the reciprocal axes of the conventional cell.", "The remaining notes are on the crystal's structure and ground state.", "In a wide-gap oxide of Ti, V, Nb, Ta, Mo or W, the gap in r²SCAN is typically 0 to 15% below the measured edge of absorption, by our tests."], "values": {"conductivity_W_per_m_K": 5.0, "conductivity_by_axis_W_per_m_K": {"a": 5.0, "b": 4.7, "c": 5.2}, "isotopically_pure_conductivity_W_per_m_K": 5.0, "conductivity_in_100_nm_grains_W_per_m_K": 3.8, "conductivity_by_axis_within_one_100_nm_grain_W_per_m_K": {"a": 3.8, "b": 3.7, "c": 4.0}, "frequency_below_which_heat_is_carried_in_100_nm_grains_cm-1": {"50%": 98, "90%": 293}, "percent_of_heat_by_the_lowest_three_branches_in_100_nm_grains": 59, "lattice_thermal_diffusivity_mm2_per_s": 1.9, "isochoric_heat_capacity_MJ_per_m3_K": 2.68, "heat_carriers": {"median_free_path_nm": 26, "median_speed_km_per_s": 3.8, "median_lifetime_ps": 5.8, "percent_of_heat_capacity_that_carries_half_the_heat": 0.57}, "frequency_below_which_heat_is_carried_cm-1": {"50%": 85, "90%": 263}, "percent_of_heat_by_frequency_cm-1": {"0 to 50": 16, "50 to 100": 47, "100 to 150": 14, "150 to 200": 7, "200 to 250": 4, "250 to 300": 4, "300 to 350": 3, "over 350": 4}, "percent_of_heat_by_branch": {"1": 24, "2": 21, "3": 25, "4": 3, "5": 1, "6": 1, "7 to 60": 26}, "modes_that_carry_the_most_heat": [{"branch": 3, "at": "q = (1/9, 0, −1/45)", "equivalent_wavevectors": 2, "frequency_cm-1": 61, "speed_km_per_s": 7.7, "lifetime_ps": 15, "percent_of_heat": 3.6}, {"branch": 3, "at": "q = (1/9, 0, −2/9)", "equivalent_wavevectors": 2, "frequency_cm-1": 66, "speed_km_per_s": 7.7, "lifetime_ps": 14, "percent_of_heat": 3.6}, {"branch": 3, "at": "q = (0, 1/7, 1/5)", "equivalent_wavevectors": 4, "frequency_cm-1": 98, "speed_km_per_s": 7.5, "lifetime_ps": 7.2, "percent_of_heat": 3.2}, {"branch": 3, "at": "q = (0, 1/7, 0)", "equivalent_wavevectors": 2, "frequency_cm-1": 69, "speed_km_per_s": 7.8, "lifetime_ps": 9.8, "percent_of_heat": 3.0}, {"branch": 3, "at": "q = (0, 0, 1/5)", "equivalent_wavevectors": 2, "frequency_cm-1": 70, "speed_km_per_s": 7.8, "lifetime_ps": 9.8, "percent_of_heat": 2.7}, {"branch": 1, "at": "q = (1/9, 0, −1/45)", "equivalent_wavevectors": 2, "frequency_cm-1": 35, "speed_km_per_s": 4.4, "lifetime_ps": 31, "percent_of_heat": 2.6}, {"branch": 3, "at": "q = (1/9, 1/7, −2/9)", "equivalent_wavevectors": 4, "frequency_cm-1": 95, "speed_km_per_s": 7.2, "lifetime_ps": 5.9, "percent_of_heat": 2.4}, {"branch": 3, "at": "q = (1/9, 1/7, −1/45)", "equivalent_wavevectors": 4, "frequency_cm-1": 93, "speed_km_per_s": 7.2, "lifetime_ps": 5.5, "percent_of_heat": 2.3}], "heat_capacity_weighted_anharmonic_linewidth_percent_of_frequency": 2.4, "cubic_forces_at_classical_thermal_displacements_percent_of_harmonic": 15, "four_phonon_percent_of_heat_carrying_phonons_scattering": 10, "tunnelling_percent_of_conductivity": 14}, "structure": {"cell": {"a": 5.485, "b": 5.658, "c": 9.581, "beta": 124.96}, "sites": [["Ca", "4e", 0.2615, 0.0516, 0.7486], ["Sc", "2a", 0, 0, 0], ["Nb", "2d", 0.5, 0, 0.5], ["O", "4e", 0.1591, 0.0339, 0.2571], ["O", "4e", 0.2576, 0.6962, 0.0495], ["O", "4e", 0.3604, 0.2104, 0.0539]], "relaxed_in": "r²SCAN", "starting_structure": "a calculated one from the Materials Project"}, "ground_state": {"method": "r²SCAN", "program": "dft", "energy_above_hull_meV_per_atom": 0, "magnetic_order": "none"}, "notes_on_the_results": {"notes": ["The conductivity would be 11% higher without four-phonon scattering, and unchanged in the relaxation-time approximation.", "Our own correction for the longest sound waves, which phono3py's mesh samples poorly, gives 15% of the conductivity.", "The grains' walls are taken to scatter every phonon. The conductivity in grains includes 0.72 W/(m K) of tunnelling, which was calculated again with the walls' scattering added to the modes' widths. The values by axis within one grain include tunnelling.", "Tunnelling isn't calculated again for the mean values without four-phonon scattering and with one isotope of each element, but is held at 0.72 W/(m K).", "By the fitted force constants, the lowest optical mode at Γ is 110 cm⁻¹, with 43% of its kinetic energy on Nb, 28% on O (17% on O2) and 22% on Ca; and the lowest mode of the waves that double the cell, at q = (0, 0, 1/2), is 83 cm⁻¹, moving the atoms mostly along a, with 35% of its kinetic energy on Nb, 28% on O (12% on O2), 23% on Ca and 14% on Sc. A mode can be low because its atoms are heavy, so these shares needn't show which atom is held most loosely.", "A separate calculation of its harmonic spectrum, by frozen waves, found no imaginary mode at its own wavevectors."]}, "run_times": {"this_property": ["Drawing of randomly displaced supercells: 3 s on 4 vCPUs (AMD EPYC).", "r²SCAN single point, 68 runs: from 10 s (60 atoms, 2×2×2 k-mesh) to 32 s (100 atoms, 2×2×2 k-mesh) on 16 vCPUs, summing to 18 min.", "r²SCAN single point, 6 runs (60 atoms, 6 k-points): 21 to 29 s each on 4 vCPUs (AMD EPYC), summing to 2.4 min.", "r²SCAN DFPT permittivity and Born charges with their ground state (20 atoms, 36 k-points, further k-points of its own for the field's response): 12 s on 16 vCPUs (AMD EPYC).", "phono3py and FourPhonon, phonon Boltzmann transport with three-phonon scattering and randomly sampled four-phonon processes, after a fit of force constants to given forces (20 atoms, 315 three-phonon q-points): 5.4 min on 16 vCPUs (Intel Xeon).", "Together these used 6.5 vCPU-hours."]}}